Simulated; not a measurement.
{"formula": "Al2CS", "space_group": "P-4m2", "property": "dielectric response", "method": {"name": "r²SCAN perturbation theory, at 0 K", "program": "dft", "known_error": "In our tests against measurements, in r²SCAN, electronic permittivities of main-group and closed-shell compounds were typically 4% too high (65 crystals), and static ones under 20 were 4% off (85, mostly measured at room temperature)."}, "notes": ["In our tests on crystals that have gaps under 1.5 eV and no Pb or Bi, the electronic permittivity was up to 40% off.", "The indices and the reflectance, at normal incidence, hold well below the gap and above the vibrations, and the polarisability is by Clausius and Mossotti's relation. A single permittivity is a mean over directions, and the single index and the reflectance follow from the mean electronic permittivity. The principal indices are listed lowest first, and the birefringence is their spread.", "Tensors have x along a and y in the plane of a and b, and a Born tensor is that of the atom at its site's listed position, with a row for each direction of the field.", "The listed frequencies are harmonic, at Γ and transverse, with each degenerate set given once. Stability away from Γ wasn't calculated.", "The static permittivity is for a cell that keeps its shape, so it leaves out any part from a piezoelectric strain."], "caution": "Some of these results are doubtful; see the notes after them.", "structure": {"cell": {"a": 3.443, "c": 5.131}, "sites": [["Al", "2g", 0, 0.5, 0.1885], ["C", "1a", 0, 0, 0], ["S", "1c", 0.5, 0.5, 0.5]], "relaxed_in": "r²SCAN", "starting_structure": "a calculated one from the Open Quantum Materials Database"}, "values": {"static_permittivity": 9.93, "electronic_permittivity": 6.27, "ionic_permittivity": 3.66, "refractive_index": 2.5, "principal_refractive_indices": [2.486, 2.486, 2.537], "birefringence": 0.052, "reflectance_below_the_gap": 0.184, "electronic_polarisability_Å3_per_formula_unit": 9.25, "static_permittivity_tensor": [[9.4, 0, 0], [0, 9.4, 0], [0, 0, 11.0]], "electronic_permittivity_tensor": [[6.18, 0, 0], [0, 6.18, 0], [0, 0, 6.44]], "born_charges_e": [{"site": "Al", "mean": 2.5, "tensor": [[2.31, 0, 0], [0, 2.48, 0], [0, 0, 2.72]]}, {"site": "C", "mean": -2.89, "tensor": [[-3.01, 0, 0], [0, -3.01, 0], [0, 0, -2.67]]}, {"site": "S", "mean": -2.11, "tensor": [[-1.79, 0, 0], [0, -1.79, 0], [0, 0, -2.77]]}], "infrared_active_frequencies_cm-1": [237, 356, 396, 613, 715], "permittivity_that_each_adds": [0.01, 1.05, 0.9, 0.62, 1.09], "other_optical_frequencies_cm-1": [473], "highest_polar_longitudinal_frequency_cm-1": 809}, "ground_state": {"method": "r²SCAN", "program": "dft", "energy_above_hull_meV_per_atom": 48, "magnetic_order": "none"}, "notes_on_the_results": {"notes": ["The k-mesh may be coarse for the vibrations. It wasn't refined further, since a small error in their forces would change the static permittivity by under 4%.", "Of the 3.66 that the ions add to the mean permittivity, 1.09 comes from the vibration at 715 cm⁻¹ (kinetic energy 75% C and 25% Al), 1.05 from that at 356 cm⁻¹ (60% Al and 40% S) and 0.90 from that at 396 cm⁻¹ (66% S and 32% Al). The polar vibrations' mean frequency, weighted by what each adds and taken over inverse squares, is 453 cm⁻¹.", "The lowest optical vibration's kinetic energy is 60% Al, 27% S and 13% C, and the highest one's 75% C and 25% Al.", "The remaining notes are on the crystal's structure and ground state.", "The crystal lies 48 meV per atom above another structure of this formula, one from OQMD in space group I-42d.", "At its size, the gap in r²SCAN is typically 20 to 40% too narrow, by our tests, and can be under half the real one."]}, "run_times": {"this_property": ["r²SCAN DFPT Γ-point phonons, permittivity and Born charges with their ground state (4 atoms, 256 k-points, further k-points of its own for the field's response): 20 s on 4 vCPUs (AMD EPYC)."]}}